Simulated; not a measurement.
{"formula": "YCo3Si2", "space_group": "P6/mmm", "property": "Bader charges", "method": {"name": "r²SCAN, with Bader's analysis of the density", "program": "our DFT code", "known_error": "In our tests on over 100 crystals, our DFT code's and VASP's mean charges of an element differed by 0.01 e in the median, and by about 0.3 e at most, in perchlorates, where our DFT code's match a calculation with all the electrons."}, "notes": ["A Bader charge is not an oxidation state: in a salt it's usually smaller, and in an alloy it also counts how the atoms share the space.", "Our own script averages the atoms' charges, and gives any maximum of the density on a bond between two like atoms of a non-metal or metalloid to those atoms.", "Electrons between the atoms, as in an electride, count as an atom's unless the density has a maximum there.", "The remaining notes are on the crystal's structure and ground state.", "r²SCAN puts the magnetic metals Cr, Fe and Co too low in energy beside many of their compounds, so one that has been made can seem unstable, most of all where that element is among its competing phases."], "caution": "The crystal's structure or ground state is in some doubt; see the notes after the results.", "values": {"mean_charges_e": {"Y": 1.73, "Co": -0.65, "Si": 0.1}, "mean_basin_volumes_Å3": {"Y": 14.0, "Co": 13.7, "Si": 12.4}}, "structure": {"cell": {"a": 5.16, "c": 3.476}, "sites": [["Y", "1a", 0, 0, 0], ["Co", "3g", 0.5, 0, 0.5], ["Si", "2c", "1/3", "2/3", 0]], "relaxed_in": "r²SCAN", "starting_structure": "a calculated one from the Open Quantum Materials Database"}, "ground_state": {"method": "r²SCAN", "program": "our DFT code", "energy_above_hull_meV_per_atom": 46, "magnetic_order": "none"}, "notes_on_the_results": {"notes": ["The remaining notes are on the crystal's structure and ground state.", "Another structure of this formula, one built by analogy with a form of ErCo₃Si₂, in space group Imma, lies 21 meV per atom below the crystal."]}, "run_times": {"this_property": ["Our DFT code, r²SCAN single point with Bader charges (6 atoms, 1,400 k-points): 35 s on 4 vCPUs (Intel Xeon)."]}}